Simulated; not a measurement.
{"material": "amorphous SiO₂/largely crystalline HfO₂ with an oxide layer of 75% Pa and 25% In", "family": "dipole layers between amorphous silica and largely crystalline hafnia", "design": {"dopant": "In", "codopant": "Pa", "share": 75}, "added_cations_1e14_per_cm2": {"In": 1.81, "Pa": 5.44}, "method": "Learned potentials made this structure. NEP89 quenched the two films, and PET-MAD relaxed them, and then, with every mass set to 25 u, melted the middle of the stack at 5000 K, held it at 3200 K for 4.5 ps, cooled it to 1400 K in 9 ps and then to 100 K, and relaxed it. r²SCAN at 500 eV (PAW, Γ point, dipole correction) then relaxed it for up to 12 steps, towards 0.12 eV/Å. Atoms tagged 0 stayed where the potentials put them, and those tagged 2 moved as one body. The undoped stacks' and crystalline oxides' values were calculated beforehand in the DFT code, with the same PAW files. A threshold shift is the vacuum step of a blank, which is the same stack with a layer of HfO₂, less this stack's.", "check_against_measurements": "This method missed its check: for six elements, differences between mean shifts were 0.32 V off, where 0.25 was allowed and predicting no change gives 0.44. That supports a large change's direction, and not its size. The other quantities are unchecked. No measured shift was compared for In. No measured shift was compared for Pa.", "limits": "There is no silicon channel, gate metal or fixed charge, and the layer was put at the interface by hand. The potentials have no explicit long-range electrostatics. PET-MAD's energies favour large dipoles more than r²SCAN's do, so it probably exaggerates differences between layers. The slab's free faces can set its gap. The melt's height is fixed by an assumed volume for each oxide, which the added thickness mostly repeats.", "note": "This is one small glass. Its step scatters from glass to glass by 0.6 to 1.2 V, depending on the layer, so only the mean of many is a prediction. A state's shares are as the DFT code divides it among the atoms, and another division would give other shares.", "zero_of_the_shifts": "The blank only adds HfO₂ to HfO₂, which should shift nothing, yet its vacuum step lies 0.26 ± 0.05 V from that of the stack with no layer, for an unknown cause. So the zero of these shifts is unsure by about that much, and those from the blank were mostly more negative than the measured ones. This layer's mean shift is negative from the blank and positive from the stack with no layer, so the calculation doesn't show which way it moves a threshold.", "threshold_shift_of_all_cells_V": {"mean": -0.176, "standard_error": 0.06, "cells": 127, "mean_from_the_stack_with_no_layer": 0.085}, "r2SCAN": {"vacuum_step_hafnia_less_silica_eV": -0.285, "slab_gap_eV": 2.599, "highest_filled_state_shares": {"Si": 0.0, "O": 0.95, "Hf": 0.04, "Pa": 0.0, "In": 0.0}, "lowest_empty_state_shares": {"Si": 0.0, "O": 0.11, "Hf": 0.01, "Pa": 0.88, "In": 0.0}, "threshold_shift_V": -1.189, "largest_force_left_eV_per_angstrom": 0.078, "dopants": {"In": {"effective_coordination_number": 4.44, "oxygen_bond_angstrom": 2.08, "share_of_its_oxygens_on_Si": 0.33, "share_of_its_oxygens_on_Hf": 0.67}, "Pa": {"effective_coordination_number": 4.73, "oxygen_bond_angstrom": 2.144, "share_of_its_oxygens_on_Si": 0.12, "share_of_its_oxygens_on_Hf": 0.76}}, "Si_O_Si_bridges": 44, "oxygens_on_one_Si": 8, "O_O_bonds": 0}, "structure_from_the_learned_potentials": {"cell_angstrom": [10.5, 10.5, 30.0], "elements": "Si Si O O O O O Si O O Si O O O Si O O O Si O O Si Si O O O O Si O O O O Si O Si O Si O Si O O O O O Si O Si Si Si O O Si Si O O O O O O Si O O O O O Si O Si Si O Si O O O O Hf O Hf Hf Hf O O O O O O Hf Hf Hf O O O Hf Hf Hf O O O O O Hf O O O O Hf Hf O O Hf O Hf O O O Hf Hf O O O Hf Hf O O Hf O Hf Hf O Hf O Hf O O O O O O O O O O O O O O Pa O In O O O O O Pa Pa Pa O O O Pa Pa O O O O O In O O", "tags": "00011101010000001100100100011011000111101101111110000000010110110001011022212212211211211212211211212222111122221212121212111122212211111111222211111111111111111111111111", "positions_angstrom": [[7.484, 8.54, 6.439], [7.099, 0.85, 6.428], [1.597, 6.34, 6.097], [4.092, 0.292, 13.253], [7.229, 6.14, 12.069], [0.213, 8.466, 11.293], [4.735, 9.194, 9.106], [1.756, 7.952, 11.308], [6.748, 2.186, 5.562], [10.286, 0.606, 11.306], [2.865, 2.581, 6.564], [6.34, 3.605, 7.672], [8.898, 7.745, 6.486], [1.711, 3.65, 6.128], [1.023, 4.974, 6.739], [5.766, 0.5, 7.328], [1.991, 4.643, 12.125], [6.879, 3.514, 12.255], [5.43, 6.338, 6.203], [4.28, 2.982, 5.924], [4.807, 5.212, 12.213], [6.027, 9.98, 8.578], [9.657, 0.68, 8.258], [10.194, 3.062, 11.746], [5.428, 6.012, 7.818], [2.886, 7.628, 8.054], [1.308, 4.886, 8.341], [3.534, 4.218, 11.898], [1.849, 6.68, 10.303], [9.919, 5.189, 6.547], [6.634, 0.101, 9.975], [6.3, 2.292, 14.577], [6.574, 5.019, 8.455], [10.076, 2.051, 9.052], [5.82, 3.424, 6.131], [1.604, 2.512, 10.271], [6.928, 10.17, 11.524], [3.838, 2.923, 12.843], [0.361, 4.549, 11.935], [6.456, 7.503, 5.773], [3.677, 1.306, 10.784], [10.337, 5.237, 10.554], [7.07, 8.876, 7.987], [10.227, 5.143, 13.254], [6.336, 4.878, 11.62], [6.415, 4.796, 10.018], [7.314, 2.346, 13.308], [3.307, 1.404, 12.442], [9.738, 9.656, 10.839], [3.097, 2.569, 8.164], [2.08, 8.963, 5.968], [1.762, 10.338, 6.798], [2.645, 7.499, 6.449], [8.332, 1.097, 7.448], [2.472, 10.2, 8.242], [7.482, 9.965, 5.628], [10.321, 6.966, 8.497], [2.657, 9.03, 10.499], [4.007, 6.961, 5.76], [0.72, 5.954, 9.415], [1.73, 1.396, 12.831], [2.395, 1.121, 6.043], [9.497, 9.898, 9.254], [3.769, 3.859, 10.323], [0.201, 0.15, 7.128], [9.241, 6.435, 7.376], [7.943, 5.784, 8.068], [0.138, 2.027, 10.597], [3.154, 8.936, 8.976], [2.415, 7.762, 12.741], [3.11, 2.483, 9.772], [5.884, 4.93, 5.475], [5.547, 4.305, 22.508], [5.549, 7.806, 22.502], [8.075, 0.812, 22.703], [0.513, 7.821, 20.352], [8.072, 7.81, 22.7], [4.291, 0.805, 24.086], [0.489, 0.789, 20.289], [9.54, 4.308, 24.098], [2.821, 7.802, 22.693], [3.185, 5.059, 15.626], [5.435, 6.14, 16.757], [0.3, 0.818, 22.504], [8.618, 7.502, 17.546], [5.119, 7.544, 14.487], [4.292, 4.303, 24.091], [5.682, 4.502, 20.363], [0.386, 1.498, 14.297], [5.58, 2.557, 24.465], [6.072, 8.164, 18.533], [0.296, 4.306, 22.515], [9.541, 7.809, 24.086], [5.393, 8.196, 16.585], [2.239, 0.084, 17.185], [3.141, 2.551, 24.52], [5.316, 10.303, 16.402], [8.977, 6.928, 14.609], [0.332, 9.56, 24.449], [1.851, 1.043, 15.578], [1.709, 9.556, 22.981], [0.298, 7.804, 22.504], [2.825, 0.808, 22.695], [3.142, 9.553, 24.507], [1.538, 6.007, 20.898], [8.137, 8.873, 19.151], [2.409, 4.336, 20.132], [7.212, 5.044, 14.775], [8.391, 6.064, 24.519], [9.544, 0.809, 24.089], [5.551, 0.816, 22.506], [1.705, 2.556, 22.994], [7.218, 8.774, 15.292], [5.58, 9.556, 24.453], [1.604, 2.557, 20.818], [6.957, 6.058, 22.991], [8.001, 2.553, 19.314], [8.072, 4.309, 22.712], [5.431, 2.965, 16.904], [3.142, 6.058, 24.517], [5.315, 7.749, 20.382], [6.959, 9.56, 22.99], [3.574, 0.719, 18.592], [0.718, 9.395, 17.166], [9.238, 4.655, 14.867], [7.051, 4.419, 18.898], [4.289, 7.803, 24.081], [1.704, 6.053, 22.994], [8.393, 9.559, 24.518], [0.202, 3.217, 17.528], [0.331, 6.06, 24.465], [6.956, 2.559, 22.996], [6.499, 1.116, 18.803], [6.659, 2.662, 20.88], [6.903, 9.262, 20.753], [4.162, 5.856, 19.985], [4.127, 3.145, 20.128], [8.785, 2.635, 13.971], [6.635, 6.211, 20.906], [1.317, 7.19, 18.589], [8.393, 2.558, 24.525], [5.58, 6.057, 24.458], [0.332, 2.555, 24.468], [2.821, 4.304, 22.708], [3.419, 8.445, 16.85], [8.341, 9.297, 11.581], [4.775, 0.898, 20.203], [8.469, 2.335, 17.244], [4.089, 8.803, 13.174], [4.247, 9.45, 20.538], [9.889, 10.32, 14.694], [0.887, 7.226, 15.6], [0.221, 3.165, 15.462], [0.924, 1.393, 18.285], [2.18, 6.487, 16.883], [7.227, 7.477, 13.671], [6.793, 1.136, 16.58], [1.817, 4.31, 18.219], [9.173, 1.414, 20.31], [8.233, 10.036, 17.422], [5.242, 4.446, 15.554], [9.582, 8.702, 16.071], [7.207, 0.965, 12.44], [9.942, 9.524, 19.665], [1.547, 9.575, 20.89], [9.669, 3.823, 19.148], [9.14, 7.145, 19.988], [8.734, 5.656, 18.575], [5.987, 9.03, 12.201], [9.78, 5.035, 16.791]]}, "structure_after_r2SCAN": {"cell_angstrom": [10.5, 10.5, 30.0], "elements": "Si Si O O O O O Si O O Si O O O Si O O O Si O O Si Si O O O O Si O O O O Si O Si O Si O Si O O O O O Si O Si Si Si O O Si Si O O O O O O Si O O O O O Si O Si Si O Si O O O O Hf O Hf Hf Hf O O O O O O Hf Hf Hf O O O Hf Hf Hf O O O O O Hf O O O O Hf Hf O O Hf O Hf O O O Hf Hf O O O Hf Hf O O Hf O Hf Hf O Hf O Hf O O O O O O O O O O O O O O Pa O In O O O O O Pa Pa Pa O O O Pa Pa O O O O O In O O", "tags": "00011101010000001100100100011011000111101101111110000000010110110001011022212212211211211212211211212222111122221212121212111122212211111111222211111111111111111111111111", "positions_angstrom": [[7.484, 8.54, 6.439], [7.099, 0.85, 6.428], [1.597, 6.34, 6.097], [4.071, 0.424, 13.241], [7.129, 6.355, 11.968], [0.163, 8.482, 11.266], [4.735, 9.194, 9.106], [1.703, 7.972, 11.302], [6.748, 2.186, 5.562], [10.358, 0.62, 11.276], [2.865, 2.581, 6.564], [6.34, 3.605, 7.672], [8.898, 7.745, 6.486], [1.711, 3.65, 6.128], [1.023, 4.974, 6.739], [5.766, 0.5, 7.328], [1.921, 4.71, 12.139], [6.823, 3.73, 12.236], [5.43, 6.338, 6.203], [4.28, 2.982, 5.924], [4.716, 5.379, 12.165], [6.027, 9.98, 8.578], [9.657, 0.68, 8.258], [10.178, 3.063, 11.792], [5.428, 6.012, 7.818], [2.886, 7.628, 8.054], [1.308, 4.886, 8.341], [3.471, 4.344, 11.859], [1.808, 6.686, 10.317], [9.919, 5.189, 6.547], [6.632, 0.168, 9.939], [6.125, 2.519, 14.482], [6.574, 5.019, 8.455], [10.076, 2.051, 9.052], [5.82, 3.424, 6.131], [1.576, 2.633, 10.25], [6.9, 10.315, 11.51], [3.842, 3.064, 12.793], [0.298, 4.587, 11.928], [6.456, 7.503, 5.773], [3.676, 1.418, 10.764], [10.292, 5.205, 10.51], [7.07, 8.876, 7.987], [10.117, 5.25, 13.185], [6.256, 5.07, 11.583], [6.354, 4.843, 10.004], [7.185, 2.538, 13.263], [3.314, 1.543, 12.416], [9.716, 9.705, 10.843], [3.097, 2.569, 8.164], [2.08, 8.963, 5.968], [1.762, 10.338, 6.798], [2.645, 7.499, 6.449], [8.332, 1.097, 7.448], [2.472, 10.2, 8.242], [7.482, 9.965, 5.628], [10.321, 6.966, 8.497], [2.642, 9.028, 10.496], [4.007, 6.961, 5.76], [0.702, 5.945, 9.412], [1.738, 1.548, 12.753], [2.395, 1.121, 6.043], [9.465, 9.909, 9.256], [3.7, 3.99, 10.284], [0.201, 0.15, 7.128], [9.241, 6.435, 7.376], [7.943, 5.784, 8.068], [0.149, 2.061, 10.598], [3.154, 8.936, 8.976], [2.358, 7.837, 12.743], [3.086, 2.581, 9.764], [5.884, 4.93, 5.475], [5.55, 4.782, 22.33], [5.552, 8.282, 22.324], [8.077, 1.289, 22.524], [0.564, 8.281, 20.178], [8.074, 8.287, 22.521], [4.293, 1.282, 23.908], [0.465, 1.24, 20.141], [9.543, 4.784, 23.919], [2.823, 8.279, 22.514], [3.066, 5.172, 15.365], [4.699, 6.572, 16.729], [0.302, 1.295, 22.326], [8.654, 7.874, 17.413], [5.071, 7.737, 14.403], [4.294, 4.78, 23.913], [5.686, 4.975, 20.203], [0.413, 1.728, 14.228], [5.583, 3.034, 24.287], [6.058, 8.489, 18.346], [0.299, 4.782, 22.336], [9.543, 8.285, 23.908], [5.369, 8.62, 16.456], [2.261, 0.348, 17.08], [3.144, 3.028, 24.342], [5.39, 10.659, 16.3], [9.008, 7.221, 14.428], [0.335, 10.037, 24.27], [1.9, 1.291, 15.453], [1.711, 10.033, 22.803], [0.301, 8.281, 22.326], [2.827, 1.285, 22.517], [3.144, 10.03, 24.328], [1.539, 6.471, 20.729], [8.156, 9.274, 19.007], [2.403, 4.781, 20.013], [7.078, 5.459, 14.764], [8.393, 6.54, 24.341], [9.546, 1.286, 23.911], [5.554, 1.292, 22.328], [1.707, 3.032, 22.816], [7.188, 8.89, 15.268], [5.583, 10.033, 24.275], [1.606, 3.013, 20.646], [6.959, 6.535, 22.813], [8.004, 3.008, 19.171], [8.075, 4.786, 22.533], [5.507, 3.448, 16.773], [3.145, 6.535, 24.339], [5.292, 8.191, 20.234], [6.962, 10.037, 22.811], [3.551, 1.158, 18.454], [0.597, 9.823, 17.077], [9.126, 4.844, 14.82], [7.088, 4.89, 18.758], [4.292, 8.28, 23.903], [1.707, 6.53, 22.815], [8.396, 10.036, 24.339], [0.256, 3.588, 17.418], [0.334, 6.537, 24.287], [6.959, 3.036, 22.818], [6.482, 1.595, 18.608], [6.628, 3.112, 20.695], [6.898, 9.711, 20.543], [4.165, 6.335, 19.857], [4.127, 3.617, 19.953], [8.608, 2.842, 14.012], [6.641, 6.685, 20.724], [1.495, 7.672, 18.456], [8.395, 3.035, 24.347], [5.583, 6.534, 24.28], [0.335, 3.032, 24.29], [2.824, 4.781, 22.53], [3.36, 8.996, 16.655], [8.318, 9.458, 11.625], [4.779, 1.385, 20.047], [8.492, 2.736, 17.126], [4.019, 8.946, 13.05], [4.276, 9.936, 20.353], [9.844, 10.601, 14.545], [0.946, 7.555, 15.621], [0.178, 3.406, 15.361], [0.923, 1.799, 18.149], [2.38, 6.855, 16.808], [7.17, 7.626, 13.643], [6.87, 1.516, 16.459], [1.837, 4.785, 18.069], [9.148, 1.865, 20.165], [8.197, 10.393, 17.245], [5.037, 4.783, 15.414], [9.644, 8.948, 15.911], [7.136, 1.157, 12.38], [9.902, 9.974, 19.578], [1.566, 10.046, 20.692], [9.723, 4.228, 19.022], [9.2, 7.568, 19.835], [8.809, 6.057, 18.465], [5.936, 9.189, 12.16], [9.713, 5.344, 16.639]]}, "run_times": ["melt and quench of 2 cells with the learned potential PET-MAD, 64 runs (170 atoms): 4,447 to 6,312 s each on 4 vCPUs (AMD EPYC).", "r²SCAN relaxation, 128 runs (170 atoms): 335 to 3,341 s each on 16 vCPUs (AMD EPYC, Intel Xeon).", "HSE06 single point, 4 runs (170 atoms): 583 to 734 s each on 16 vCPUs (AMD EPYC)."]}